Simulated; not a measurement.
{"formula": "LaNbO4", "space_group": "C2/c", "property": "point defect", "of": {"defect": "Nb on La's site"}, "method": {"name": "r²SCAN supercell at one k-point, searched from several starting structures in PBEsol, relaxed in VASP, given its energies by single points in our DFT code, corrected for its size, and set against HSE06's band edges", "program": "VASP 6.6.1 for the supercells' structures, with our DFT code for their energies, our DFT code for the band edges and the permittivity, and pydefect 0.10.1 for the correction", "known_error": "This sort of defect wasn't checked systematically, but donors' levels deeper than 0.1 eV were 0.4 eV from measured ones on average, and anion vacancies' 0.6 eV; formation energies were 0.5 eV off for Schottky and Frenkel pairs, nearly all in halides, and a like calculation of neutral oxygen vacancies was 0.8 eV off. All those tests but the oxygen vacancies' had VASP's energies for the supercells, and not our DFT code's. The cells weren't relaxed again in our DFT code, which would usually change the energies only slightly. A capture's relaxation and emission peak are more sensitive to that."}, "notes": ["Charges from +3 to −2 were calculated, in a supercell of 60 atoms whose images lie 10.3 Å apart. There, at one mean-value k-point, away from Γ, VASP relaxed 22 defect structures with PBEsol, and then, with r²SCAN, the best at each charge that the defect held. A relaxation stops, often at its first step in the second functional, once it is predicted to gain under 4 meV more in the first or 8 meV in the second, and that gain is counted. One that runs out of steps may have up to 50 meV left. The size correction (after Kumagai and Oba) uses a static permittivity of 14 to 41 by axis.", "Where Nb has a partly filled d or f shell, its levels are less sure, since r²SCAN misplaces such a shell.", "The remaining notes are on the crystal's structure and ground state.", "In a wide-gap oxide of Ti, V, Nb, Ta, Mo or W, the gap in r²SCAN is typically 0 to 15% below the measured edge of absorption, by our tests."], "caution": "Some of these results are doubtful; see the notes after them.", "structure": {"cell": {"a": 7.401, "b": 11.563, "c": 5.241, "beta": 131.53}, "sites": [["La", "4e", 0, 0.1287, 0.25], ["Nb", "4e", 0, 0.6069, 0.25], ["O", "8f", 0.1497, 0.2949, 0.6602], ["O", "8f", 0.2386, 0.4665, 0.179]], "relaxed_in": "r²SCAN", "starting_structure": "a measured one from the Crystallography Open Database"}, "values": {"host_band_gap_eV": 5.37, "stable_charges": [2, 1, 0, -1], "transition_levels": [{"charges": "+2/+1", "above_valence_band_eV": 3.4, "below_conduction_band_eV": 1.97}, {"charges": "+1/0", "above_valence_band_eV": 3.95, "below_conduction_band_eV": 1.42}, {"charges": "0/-1", "above_valence_band_eV": 4.56, "below_conduction_band_eV": 0.81}], "formation_energy_with_fermi_level_at_valence_band_top_eV": {"+3": -4.92, "+2": -5.25, "+1": -1.85, "0": 2.1, "-1": 6.66}, "formation_energy_with_fermi_level_in_mid_gap_eV": 0.12, "growth_for_these_energies": {"favours_the_defect": "most", "chemical_potentials_from_elements_at_0_K_eV": {"Nb": -0.99, "La": -4.78}, "in_equilibrium_with": ["solid NbO₂ from the Materials Project"]}, "opposite_growth": {"chemical_potentials_from_elements_at_0_K_eV": {"Nb": -8.39, "La": -7.75}, "in_equilibrium_with": ["O₂ gas at 1000 K and 1 bar", "solid La₃NbO₇ from the Materials Project"], "adds_to_formation_energy_eV": 4.43}, "unpaired_electrons": {"+2": 0, "+1": 1, "0": 2, "-1": 3}, "capture_of_a_carrier": {"charge_before": 1, "captures": "hole", "zero_phonon_line_eV": 3.4, "relaxation_energy_eV": 0.99, "mean_phonon_energy_meV": 56, "huang_rhys_factor": null, "classical_barrier_to_nonradiative_capture_eV": 1.45, "emission_peak_if_radiative_eV": 2.4, "emission_width_at_300_K_eV": 0.62}}, "ground_state": {"method": "r²SCAN", "program": "our DFT code", "energy_above_hull_meV_per_atom": 0, "magnetic_order": "none"}, "notes_on_the_results": {"notes": ["Aligned by the mean electrostatic potential, HSE06's valence-band top lies 0.69 eV below r²SCAN's, and its conduction-band bottom 0.39 eV above r²SCAN's, whose gap is 4.29 eV with the supercell's settings. Unless it is said below, a deep level stays put while those edges move, so its depth changes by that edge's shift.", "The formation energies and levels are from single points in our DFT code with r²SCAN, at the same k-point, on the structures that VASP relaxed: the perfect cell's and the defect's at charges of +3, +2, +1, 0, −1 and −2. The elements' energies are our DFT code's too, as the chemical potentials are. The structures, the spins, the orbitals that decide which states count and the relaxation that follows a capture are VASP's. So are r²SCAN's own gap and band edges above, and the energy by which the perfect crystal traps a carrier, which therefore compares only roughly with the energies here.", "At a charge of +2, it has 8 O at 2.01 to 2.59 Å, where La had 8 O at 2.47 to 2.54 Å. At a charge of +1, with one unpaired electron and 88% of the atoms' spin on one Nb, it has 8 O at 2.19 to 2.29 Å, where La had 8 O at 2.47 to 2.54 Å. At a charge of 0, with two unpaired electrons and 83% of the atoms' spin on one Nb, it has 8 O at 2.25 to 2.39 Å, where La had 8 O at 2.47 to 2.54 Å. At a charge of −1, with three unpaired electrons and 63% of the atoms' spin on one Nb, it has 6 O at 2.13 to 2.43 Å, where La had 8 O at 2.47 to 2.54 Å (of which 2 O are now 3.05 Å away), and lies 0.4 Å off the site.", "At a charge of +1 the defect can capture a hole from the valence-band top, which frees 3.40 eV. The atoms then move, by 5.6 amu^½ Å in mass-weighted distance, and give 0.99 eV to phonons, so the emission peaks at 2.40 eV. Of that relaxation, 0.33 eV is the correction for the cell's size, mostly for the ions' polarisation beyond it. The motion and its forces are only those within the cell. By the forces that set off that motion, the phonons' mean energy is 56 meV, and so the Huang–Rhys factor is 18. That makes the band 0.56 eV wide at half its height in the cold, and 0.62 eV at 300 K. The two states' parabolas cross 1.5 eV up, which is the classical barrier to capture without light. Any error in HSE06's gap passes into these energies. Stiff modes rule the phonons' mean energy, and far softer ones the atoms' motion, so that Huang–Rhys factor can't be trusted. The hole is taken from its band's edge, though by this method it first traps itself in this crystal, by 0.47 eV, which would lower the zero-phonon line by as much. In our tests in GaN, this method's emission peaks were 0.15 to 0.9 eV too low.", "These numbers aren't settled, and are only for information. With the Fermi level at the valence-band top, the formation energy came out at 12.14 eV at a charge of −2.", "O₂ is taken as no richer than at 1000 K and 1 bar, and all else is at 0 K. With the Fermi level less than 2.62 eV above the valence-band top its energy is below zero, so it would form until it had pushed the Fermi level back.", "At a charge of +3, where it isn't stable, the last carriers may be the band's own, which only so small a cell holds near the defect. By this method, the last electron at a charge of −1 is bound hardly more deeply, if at all, than one that traps itself in the perfect crystal, which gains 0.70 eV with its self-interaction avoided. So it may belong or pass to the host, and that charge may not be stable. Each charge's spin was chosen in PBEsol, at a k-point that splits degenerate levels, so a higher one may be the true one. Places off the site weren't searched at a charge of +2, and so small an ion may lie lower at one. Only the nearest neighbours are listed, so longer bonds may be left out. In such a compound of Nb, HSE06's gap may be too wide as well as too narrow, and the levels' depths err with it. The edges' error also passes into the formation energies of charged states, and of those with a shallow or localised carrier."]}, "run_times": {"this_property": ["Our DFT code, r²SCAN single point, 8 runs: from 9 s (12 atoms, 60 k-points) to 51 s (60 atoms, 1 k-point, charged cell) on 4 vCPUs, summing to 4.7 min.", "Our DFT code, HSE06 single point with band energies (12 atoms, 32 k-points, bands at 6 k-points): 83 s on 16 vCPUs (AMD EPYC).", "Our DFT code, r²SCAN single point with band energies (12 atoms, 128 k-points, bands at 4 k-points): 12 s on 4 vCPUs (AMD EPYC).", "Our DFT code, r²SCAN DFPT Γ-point phonons, permittivity and Born charges with their ground state (12 atoms, 60 k-points, further k-points of its own for the field's response): 13 s on 16 vCPUs (AMD EPYC).", "Our DFT code, r²SCAN DFPT Γ-point phonons with their ground state (12 atoms, 224 k-points): 48 s on 16 vCPUs (Intel Xeon).", "pydefect, finite-size charge corrections, 23 runs: 2 to 3 s each on 4 vCPUs, summing to 50 s.", "Its runs, timed or not, include those on the perfect crystal, and any on an element, but not those behind its hull of competing phases."]}}